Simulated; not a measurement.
{"material": "amorphous SiO₂/largely crystalline HfO₂ with an oxide layer of 75% V and 25% La", "family": "dipole layers between amorphous silica and largely crystalline hafnia", "design": {"dopant": "La", "codopant": "V", "share": 75}, "added_cations_1e14_per_cm2": {"La": 1.81, "V": 5.44}, "method": "Learned potentials made this structure. NEP89 quenched the two films, and PET-MAD relaxed them, and then, with every mass set to 25 u, melted the middle of the stack at 5000 K, held it at 3200 K for 4.5 ps, cooled it to 1400 K in 9 ps and then to 100 K, and relaxed it. r²SCAN at 500 eV (PAW, Γ point, dipole correction) then relaxed it for up to 12 steps, towards 0.12 eV/Å. Atoms tagged 0 stayed where the potentials put them, and those tagged 2 moved as one body. The undoped stacks' and crystalline oxides' values were calculated beforehand in the DFT code, with the same PAW files. A threshold shift is the vacuum step of a blank, which is the same stack with a layer of HfO₂, less this stack's.", "check_against_measurements": "This method missed its check: for six elements, differences between mean shifts were 0.32 V off, where 0.25 was allowed and predicting no change gives 0.44. That supports a large change's direction, and not its size. The other quantities are unchecked. No measured shift was compared for V.", "limits": "There is no silicon channel, gate metal or fixed charge, and the layer was put at the interface by hand. The potentials have no explicit long-range electrostatics. PET-MAD's energies favour large dipoles more than r²SCAN's do, so it probably exaggerates differences between layers. The slab's free faces can set its gap. The melt's height is fixed by an assumed volume for each oxide, which the added thickness mostly repeats.", "note": "This is one small glass. Its step scatters from glass to glass by 0.6 to 1.2 V, depending on the layer, so only the mean of many is a prediction. A state's shares are as the DFT code divides it among the atoms, and another division would give other shares.", "zero_of_the_shifts": "The blank only adds HfO₂ to HfO₂, which should shift nothing, yet its vacuum step lies 0.26 ± 0.05 V from that of the stack with no layer, for an unknown cause. So the zero of these shifts is unsure by about that much, and those from the blank were mostly more negative than the measured ones.", "threshold_shift_of_all_cells_V": {"mean": -0.343, "standard_error": 0.073, "cells": 127, "mean_from_the_stack_with_no_layer": -0.077}, "r2SCAN": {"vacuum_step_hafnia_less_silica_eV": -0.492, "slab_gap_eV": 1.78, "highest_filled_state_shares": {"O": 0.94, "Si": 0.0, "Hf": 0.05, "La": 0.0, "V": 0.0}, "lowest_empty_state_shares": {"O": 0.21, "Si": 0.0, "Hf": 0.03, "La": 0.01, "V": 0.75}, "threshold_shift_V": -0.458, "largest_force_left_eV_per_angstrom": 0.063, "dopants": {"La": {"effective_coordination_number": 5.01, "oxygen_bond_angstrom": 2.423, "share_of_its_oxygens_on_Si": 0.08, "share_of_its_oxygens_on_Hf": 0.58}, "V": {"effective_coordination_number": 3.97, "oxygen_bond_angstrom": 1.721, "share_of_its_oxygens_on_Si": 0.04, "share_of_its_oxygens_on_Hf": 0.75}}, "Si_O_Si_bridges": 47, "oxygens_on_one_Si": 2, "O_O_bonds": 0}, "structure_from_the_learned_potentials": {"cell_angstrom": [10.5, 10.5, 30.0], "elements": "O O O O Si O O Si O O O Si O O Si O O Si O O O O O O O O O O Si O Si O Si O O Si O Si O O O O Si O Si O O Si O O Si Si Si O O Si O O O O O Si Si O Si Si O Si Si Si O O O O O O O O O O Hf Hf Hf Hf Hf O Hf O O Hf Hf O O O O O O O O Hf O O O Hf Hf O Hf O O Hf Hf O Hf O O Hf O O O O O O Hf O O Hf Hf Hf O O Hf Hf Hf O Hf O O O O O O O O O La O O O La O O O O O V O V O O O V V V O O O O V O O", "tags": "01000010101100001000110010110110011101110110101010101000111111100011011021212121222121112212122222112212122111122221211112211211211122221111122111111111111111111111111111", "positions_angstrom": [[1.927, 1.31, 7.721], [8.27, 9.627, 13.018], [3.949, 4.829, 5.949], [0.362, 1.265, 5.6], [1.901, 1.433, 6.088], [4.692, 8.739, 5.465], [6.623, 6.301, 12.427], [2.369, 4.428, 6.079], [1.285, 1.567, 12.089], [0.579, 6.617, 7.523], [0.492, 6.696, 11.808], [5.107, 5.75, 12.845], [9.398, 4.539, 7.3], [5.057, 4.369, 8.15], [8.849, 8.543, 6.145], [2.846, 0.21, 5.573], [0.636, 9.351, 12.108], [0.757, 1.27, 8.837], [10.086, 7.746, 5.424], [2.122, 8.178, 5.944], [9.413, 0.764, 11.35], [8.814, 5.159, 11.754], [7.41, 8.107, 5.512], [7.438, 3.297, 8.526], [5.358, 2.791, 10.162], [5.612, 6.641, 6.759], [4.847, 7.946, 9.653], [2.437, 8.123, 10.653], [5.364, 5.053, 6.719], [0.561, 4.073, 11.945], [4.417, 2.992, 11.466], [6.166, 9.104, 7.583], [8.04, 3.655, 7.049], [5.052, 0.043, 9.627], [0.021, 5.22, 9.629], [8.877, 8.222, 9.35], [9.86, 1.13, 8.032], [0.466, 0.319, 11.451], [4.353, 1.44, 11.978], [0.746, 2.632, 9.733], [2.357, 2.89, 5.526], [8.116, 9.442, 10.117], [7.498, 5.935, 11.123], [6.804, 4.389, 6.238], [1.408, 2.92, 11.189], [1.598, 4.3, 7.535], [4.543, 9.316, 11.855], [5.981, 8.136, 6.276], [6.695, 0.526, 11.597], [1.528, 5.65, 5.325], [5.146, 0.211, 11.25], [9.491, 1.085, 6.445], [6.114, 3.857, 9.251], [8.904, 10.156, 5.994], [3.611, 9.394, 7.771], [0.962, 7.053, 6.006], [2.916, 3.408, 11.032], [10.426, 8.212, 9.8], [8.138, 6.972, 10.068], [1.038, 0.125, 9.927], [6.553, 5.052, 10.203], [8.12, 10.293, 11.511], [3.998, 7.989, 11.054], [8.875, 8.168, 7.719], [4.966, 9.235, 8.662], [0.256, 5.11, 8.038], [4.127, 6.63, 11.88], [10.357, 5.334, 11.225], [3.306, 9.262, 6.172], [0.898, 8.095, 11.085], [4.726, 5.946, 14.366], [8.444, 2.309, 6.225], [2.61, 6.58, 24.613], [2.959, 7.849, 20.538], [2.606, 1.33, 24.616], [2.131, 10.374, 20.956], [6.107, 9.02, 24.672], [2.77, 5.165, 20.908], [4.355, 1.37, 22.662], [8.077, 6.635, 18.132], [9.608, 5.208, 23.142], [4.358, 2.623, 24.246], [0.859, 7.872, 24.244], [0.142, 9.206, 17.368], [7.856, 7.872, 24.243], [10.008, 7.663, 16.31], [1.236, 8.6, 20.787], [9.754, 2.682, 21.136], [7.857, 1.372, 22.661], [0.858, 2.622, 24.244], [0.754, 1.582, 20.604], [2.608, 9.02, 24.675], [0.908, 2.885, 18.939], [0.859, 4.094, 22.856], [0.854, 1.371, 22.66], [2.608, 3.771, 24.673], [9.606, 6.576, 24.614], [7.855, 6.622, 22.659], [8.534, 8.296, 20.386], [5.509, 2.285, 15.472], [6.106, 6.579, 24.614], [9.608, 3.768, 24.667], [2.032, 0.461, 14.45], [2.61, 10.458, 23.147], [0.603, 3.435, 17.028], [6.107, 1.33, 24.616], [6.108, 5.209, 23.143], [3.248, 8.424, 14.999], [6.974, 9.861, 18.287], [8.056, 10.198, 20.181], [2.72, 3.948, 19.328], [7.857, 9.345, 22.856], [6.108, 10.459, 23.146], [9.608, 9.016, 24.667], [6.108, 3.77, 24.67], [7.937, 3.282, 20.663], [4.356, 6.62, 22.657], [6.196, 0.032, 21.027], [2.099, 4.77, 17.502], [6.797, 3.18, 14.374], [8.965, 5.152, 20.785], [4.357, 4.093, 22.856], [4.357, 7.871, 24.244], [4.738, 8.27, 17.352], [5.997, 2.768, 20.939], [7.858, 2.623, 24.244], [4.632, 1.458, 20.551], [8.115, 1.086, 17.381], [4.358, 9.343, 22.857], [4.326, 2.749, 18.839], [7.729, 6.56, 20.176], [4.354, 6.463, 20.537], [9.609, 10.458, 23.144], [0.862, 9.345, 22.857], [2.608, 5.208, 23.143], [7.857, 4.095, 22.855], [6.325, 2.228, 17.349], [4.433, 0.419, 15.702], [6.137, 5.561, 21.069], [9.914, 10.45, 21.037], [2.696, 2.373, 20.692], [9.608, 1.326, 24.616], [0.857, 6.619, 22.659], [5.763, 7.834, 19.795], [8.811, 3.938, 14.427], [9.137, 1.562, 13.872], [4.402, 10.392, 19.101], [3.689, 2.826, 14.55], [3.827, 6.291, 16.345], [5.224, 4.235, 16.533], [7.893, 6.097, 15.356], [7.075, 4.27, 18.868], [0.617, 8.26, 19.0], [9.407, 10.231, 15.825], [8.885, 6.392, 16.645], [4.443, 5.282, 18.794], [8.474, 0.202, 14.472], [7.084, 0.719, 15.394], [1.979, 9.799, 16.944], [2.153, 2.058, 16.604], [5.407, 9.128, 18.622], [5.622, 3.795, 18.15], [3.029, 9.95, 15.559], [8.0, 1.685, 19.356], [4.982, 4.177, 12.386], [0.869, 3.289, 14.832], [9.312, 2.47, 16.678], [2.175, 2.163, 14.94], [9.877, 4.979, 16.546], [9.498, 10.44, 18.42]]}, "structure_after_r2SCAN": {"cell_angstrom": [10.5, 10.5, 30.0], "elements": "O O O O Si O O Si O O O Si O O Si O O Si O O O O O O O O O O Si O Si O Si O O Si O Si O O O O Si O Si O O Si O O Si Si Si O O Si O O O O O Si Si O Si Si O Si Si Si O O O O O O O O O O Hf Hf Hf Hf Hf O Hf O O Hf Hf O O O O O O O O Hf O O O Hf Hf O Hf O O Hf Hf O Hf O O Hf O O O O O O Hf O O Hf Hf Hf O O Hf Hf Hf O Hf O O O O O O O O O La O O O La O O O O O V O V O O O V V V O O O O V O O", "tags": "01000010101100001000110010110110011101110110101010101000111111100011011021212121222121112212122222112212122111122221211112211211211122221111122111111111111111111111111111", "positions_angstrom": [[1.927, 1.31, 7.721], [8.396, 9.346, 12.923], [3.949, 4.829, 5.949], [0.362, 1.265, 5.6], [1.901, 1.433, 6.088], [4.692, 8.739, 5.465], [6.698, 6.258, 12.388], [2.369, 4.428, 6.079], [1.297, 1.48, 12.09], [0.579, 6.617, 7.523], [0.464, 6.631, 11.822], [5.213, 5.639, 12.798], [9.398, 4.539, 7.3], [5.057, 4.369, 8.15], [8.849, 8.543, 6.145], [2.846, 0.21, 5.573], [0.701, 9.284, 12.084], [0.757, 1.27, 8.837], [10.086, 7.746, 5.424], [2.122, 8.178, 5.944], [9.42, 0.646, 11.302], [8.831, 5.023, 11.673], [7.41, 8.107, 5.512], [7.438, 3.297, 8.526], [5.359, 2.72, 10.117], [5.612, 6.641, 6.759], [4.841, 7.908, 9.611], [2.454, 7.968, 10.654], [5.364, 5.053, 6.719], [0.597, 4.009, 11.968], [4.475, 2.892, 11.464], [6.166, 9.104, 7.583], [8.04, 3.655, 7.049], [5.093, 0.003, 9.656], [0.086, 5.18, 9.631], [8.901, 8.156, 9.342], [9.86, 1.13, 8.032], [0.486, 0.24, 11.422], [4.41, 1.346, 11.976], [0.774, 2.607, 9.759], [2.357, 2.89, 5.526], [8.087, 9.339, 10.094], [7.543, 5.853, 11.083], [6.804, 4.389, 6.238], [1.445, 2.847, 11.223], [1.598, 4.3, 7.535], [4.55, 9.201, 11.844], [5.981, 8.136, 6.276], [6.731, 0.36, 11.68], [1.528, 5.65, 5.325], [5.184, 0.096, 11.285], [9.491, 1.085, 6.445], [6.1, 3.823, 9.244], [8.904, 10.156, 5.994], [3.611, 9.394, 7.771], [0.962, 7.053, 6.006], [2.959, 3.321, 11.094], [10.445, 8.168, 9.805], [8.198, 6.858, 10.005], [1.053, 0.094, 9.892], [6.527, 5.019, 10.195], [8.156, 10.141, 11.509], [4.025, 7.874, 11.032], [8.875, 8.168, 7.719], [4.966, 9.235, 8.662], [0.256, 5.11, 8.038], [4.204, 6.512, 11.848], [10.378, 5.253, 11.225], [3.306, 9.262, 6.172], [0.918, 8.008, 11.087], [4.9, 5.742, 14.334], [8.444, 2.309, 6.225], [2.899, 6.148, 24.533], [3.207, 7.416, 20.441], [2.895, 0.899, 24.536], [2.419, 9.951, 20.873], [6.396, 8.588, 24.591], [3.07, 4.743, 20.847], [4.644, 0.938, 22.581], [8.303, 6.243, 18.067], [9.897, 4.777, 23.061], [4.647, 2.192, 24.165], [1.148, 7.44, 24.163], [0.397, 8.851, 17.297], [8.146, 7.441, 24.163], [10.177, 7.339, 16.226], [1.496, 8.192, 20.701], [10.025, 2.253, 21.083], [8.146, 0.941, 22.58], [1.147, 2.19, 24.164], [1.018, 1.166, 20.522], [2.897, 8.589, 24.595], [1.162, 2.507, 18.884], [1.148, 3.662, 22.775], [1.143, 0.94, 22.579], [2.897, 3.34, 24.593], [9.896, 6.145, 24.533], [8.144, 6.19, 22.578], [8.818, 7.887, 20.292], [5.734, 1.927, 15.435], [6.395, 6.147, 24.533], [9.897, 3.336, 24.586], [2.266, 0.132, 14.344], [2.899, 10.027, 23.066], [0.861, 3.083, 16.993], [6.396, 0.898, 24.536], [6.397, 4.777, 23.062], [3.446, 8.083, 14.894], [7.291, 9.455, 18.218], [8.342, 9.794, 20.122], [2.99, 3.533, 19.275], [8.146, 8.914, 22.775], [6.397, 10.027, 23.065], [9.897, 8.585, 24.586], [6.397, 3.339, 24.59], [8.216, 2.875, 20.603], [4.645, 6.188, 22.576], [6.474, -0.404, 20.939], [2.362, 4.395, 17.454], [7.019, 2.767, 14.31], [9.255, 4.741, 20.686], [4.646, 3.662, 22.776], [4.646, 7.439, 24.163], [5.046, 7.917, 17.252], [6.272, 2.336, 20.852], [8.147, 2.192, 24.164], [4.904, 1.038, 20.471], [8.395, 0.726, 17.334], [4.647, 8.912, 22.776], [4.586, 2.335, 18.758], [8.008, 6.146, 20.12], [4.633, 6.06, 20.479], [9.898, 10.027, 23.063], [1.151, 8.913, 22.777], [2.897, 4.776, 23.063], [8.146, 3.663, 22.774], [6.583, 1.837, 17.298], [4.671, 0.071, 15.574], [6.421, 5.133, 20.988], [10.211, 10.009, 20.962], [2.967, 1.955, 20.615], [9.897, 0.895, 24.536], [1.146, 6.188, 22.579], [6.023, 7.429, 19.712], [9.04, 3.568, 14.436], [9.358, 1.189, 13.86], [4.691, 9.994, 19.003], [3.908, 2.527, 14.531], [4.062, 5.922, 16.339], [5.477, 3.856, 16.478], [8.122, 5.684, 15.295], [7.349, 3.866, 18.798], [0.896, 7.878, 18.893], [9.661, 9.88, 15.779], [9.113, 6.035, 16.582], [4.724, 4.863, 18.74], [8.694, -0.177, 14.439], [7.33, 0.34, 15.363], [2.229, 9.449, 16.852], [2.365, 1.674, 16.558], [5.711, 8.737, 18.545], [5.884, 3.403, 18.1], [3.258, 9.604, 15.458], [8.26, 1.28, 19.299], [5.101, 4.06, 12.356], [1.104, 2.953, 14.79], [9.538, 2.154, 16.623], [2.407, 1.82, 14.889], [10.15, 4.659, 16.504], [9.832, 10.125, 18.368]]}, "run_times": ["melt and quench of 2 cells with the learned potential PET-MAD, 64 runs (170 atoms): 3,049 to 9,246 s each on 4 vCPUs (AMD EPYC).", "r²SCAN relaxation, 128 runs (170 atoms): 120 to 1,245 s each on 16 vCPUs (AMD EPYC, Intel Xeon).", "HSE06 single point, 4 runs (170 atoms): 857 to 1,393 s each on 16 vCPUs (AMD EPYC, Intel Xeon)."]}